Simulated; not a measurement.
{"formula": "MgFeGe4", "space_group": "I4/mcm", "property": "magnetic moments under pressure", "method": {"name": "r²SCAN, from cells of slightly less and more volume with the shape and atoms relaxed, at 0 K", "program": "dft", "known_error": "In our tests of r²SCAN on three strongly magnetic metals, the net moment's fall with pressure was within 12% of the measured one in two of them, but three times too small in YFe₂, and in 29 crystals whose d ln m/d ln V was 1 or more, another meta-GGA found no magnetic order in half, and typically differed by a factor of two in the rest."}, "notes": ["The remaining notes are on the crystal's structure and ground state.", "r²SCAN puts the magnetic metals Cr, Fe and Co too low in energy beside many of their compounds, so one that has been made can seem unstable, most of all where that element is among its competing phases.", "r²SCAN can give a metal moments that are too large, or that the real one lacks, and can choose the wrong order."], "values": {"log_moment_slope_with_log_volume": 7.22, "hydrostatic_bulk_modulus_GPa": 59.7}, "structure": {"cell": {"a": 6.053, "c": 10.766}, "sites": [["Mg", "4c", 0, 0, 0], ["Fe", "4a", 0, 0, 0.25], ["Ge", "16l", 0.1511, 0.6511, 0.1496]], "relaxed_in": "r²SCAN", "starting_structure": "a guess, made by putting other elements into a structure that a learned potential had relaxed, and scaling its cell"}, "ground_state": {"method": "r²SCAN", "program": "dft", "energy_above_hull_meV_per_atom": 192, "magnetic_order": "antiferromagnetic"}, "notes_on_the_results": {"notes": ["With 2% less and more volume (steps of 0.02 in ln V), and the shape and atoms relaxed, in the same magnetic order, the pressure changes by +1.27 and −1.12 GPa, which is a bulk modulus of 59.7 GPa. Each 1% of volume changes a by 0.23% and c by 0.55%.", "The integral of the spin density's size, which is 0.27 μB per atom, changes by −15.17% when squeezed and by +13.72% when stretched, so d ln m/d ln V is 7.22."]}, "run_times": {"this_property": ["r²SCAN relaxation in a fixed cell, 5 runs (24 atoms, 216 k-points, spin-polarised): from 34 s (1 step) to 2.2 min (3 steps) on 16 vCPUs, summing to 6.0 min."]}}